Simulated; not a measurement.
{"formula": "KLiAgF6", "space_group": "C2", "property": "refractive index and optical absorption", "method": {"name": "r²SCAN by independent particles, moved to HSE06's gap, without excitons, local fields, phonons or spin–orbit coupling", "program": "dft", "known_error": "We have no test on magnets, and in our tests on 54 other crystals with direct gaps over 1.2 eV, it missed the refractive index measured below the gap by 3% on average."}, "notes": ["The onsets share the error of HSE06's gap. We have no test on such magnets, and in our tests on 44 magnetic insulators of 3d metals HSE06 missed the measured gap by 0.7 eV on average.", "Coordinates of k are in the reciprocal axes of the conventional cell.", "The remaining notes are on the crystal's structure and ground state.", "r²SCAN can choose the wrong magnetic order, or give one to a crystal that really has none."], "caution": "Some of these results are doubtful; see the notes after them.", "values": {"refractive_index_at_long_wavelengths": 1.7, "electronic_permittivity": 2.9, "refractive_index_at_589_nm": 1.82, "refractive_index_at_589_nm_by_polarisation": {"at 15° from c": 1.72, "along b": 1.84, "at 14° from a": 1.89}, "birefringence_at_long_wavelengths": 0.083, "birefringence_at_589_nm": 0.17, "abbe_number": null, "onset_of_direct_absorption_at_1_per_μm_eV": 2.26, "onset_above_band_gap_eV": 0.06, "onset_of_direct_absorption_at_10_per_μm_eV": 3.5, "direct_absorption_at_589_nm_per_μm": 0, "efficiency_of_an_ideal_solar_cell_0.5_μm_thick_by_direct_absorption_percent": 4.9}, "structure": {"cell": {"a": 5.372, "b": 8.92, "c": 5.827, "beta": 91.2}, "sites": [["K", "2a", 0, 0, 0], ["Li", "2b", 0, 0.6796, 0.5], ["Ag", "2b", 0, 0.3361, 0.5], ["F", "4c", 0.137, 0.496, 0.6846], ["F", "4c", 0.1707, 0.1869, 0.6842], ["F", "4c", 0.1821, 0.8152, 0.7002]], "relaxed_in": "r²SCAN", "starting_structure": "a calculated one from the Alexandria database"}, "ground_state": {"method": "r²SCAN", "program": "dft", "energy_above_hull_meV_per_atom": 37, "magnetic_order": "ferromagnetic", "kind_of_order_is_decided_in_this_method": false}, "notes_on_the_results": {"notes": ["Every transition is moved up by 1.50 eV, which makes the least direct gap 2.26 eV, as in HSE06. The band gap in HSE06 is 2.20 eV, and without phonons nothing is absorbed between the two.", "The transition across r²SCAN's least direct gap, at a point near k = (0, 0.66, 0.5), is forbidden or nearly so: its Kane energy 2|p|²/m is under 0.01 eV. No transition at that point up to 3.0 eV higher has a mean Kane energy of 1 eV.", "The polarisations' onsets lie close together: their spread, from where one reaches 1 per μm to where all do, is 0.05 eV.", "Up to 9 eV, the mean ε₂, smoothed by 0.1 eV, has peaks of 6.7 at 4.1 eV, 2.1 at 5.0 eV, 8.9 at 6.0 eV and 0.11 at 7.8 eV.", "The mean index rises by 0.0210 from 656 to 486 nm, for an Abbe number of 39.1, which doesn't count, since the crystal absorbs at or near those wavelengths.", "Sunlight (AM1.5G) offers 10.5 mA/cm² above the band gap of 2.20 eV, of which a film 500 nm thick on a mirror, with no reflection at its front, absorbs 2.9 by direct transitions. With only the radiative loss of a perfect absorber with that gap, a film's efficiency would be 4.9%. That is as uncertain as the absorption near the edge.", "The shift exceeds the gap that it corrects, so the strength of the absorption near the edge is uncertain. Where that absorption is strong, the index is uncertain too, even at long wavelengths. In a magnet one shift for all transitions is crude, and those within an ion's own shell, which colour many such crystals, are missing.", "The remaining notes are on the crystal's structure and ground state.", "The magnetic order is undecided, since the lowest states are too close to rank with confidence.", "The gap depends on the order: in r²SCAN and on the same k-points, another state, with opposed spins and no net moment, has a gap that is 0.06 eV wider.", "Without a U, the gap in r²SCAN of a compound with moments on an open d shell can be several times too narrow."]}, "run_times": {"this_property": ["HSE06 single point with band energies (9 atoms, 48 k-points, bands at 4 k-points, spin-polarised): 33 s on 16 vCPUs (Intel Xeon).", "r²SCAN single point with independent-particle optics (9 atoms, 300 k-points, 150-point k-mesh for the optics, 67 bands, k·p interpolation between the k-points, spin-polarised): 40 s on 16 vCPUs (Intel Xeon).", "r²SCAN single point with independent-particle optics (9 atoms, 300 k-points, 1 k-point for the optics, 13 empty bands, spin-polarised): 14 s on 16 vCPUs (AMD EPYC).", "Together these used 23 vCPU-minutes."]}}